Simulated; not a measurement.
{"formula": "YN", "space_group": "Fm-3m", "property": "relaxed structure and ground state", "method": {"name": "vdW-DF-cx", "program": "VASP 6.6.1", "in_general": "The crystal is relaxed with density functional theory in VASP, a plane-wave PAW code, using vdW-DF-cx, a nonlocal van der Waals functional, with spin. DFT starts from a learned potential's guess (PET-MAD or PET-OMat) where that lies near the starting structure, and from the starting structure too where the guess goes far. A few collinear magnetic orders are tried wherever a moment survives, and the relaxation keeps the starting symmetry unless such an order lowers it. All this is at 0 K, for perfectly ordered crystals, without zero-point energy, spin–orbit coupling or a Hubbard U. VASP gives the energies, forces and stresses, and our own optimiser moves the atoms and the cell, with the stress corrected for the finite cutoff."}, "structure": {"cell": {"a": 4.868}, "sites": [["Y", "4a", 0, 0, 0], ["N", "4b", 0.5, 0.5, 0.5]], "relaxed_in": "vdW-DF-cx", "starting_structure": "a measured one from the Crystallography Open Database", "before_relaxation": {"space_group": "Fm-3m", "cell": {"a": 4.894}, "sites": [["Y", "4a", 0, 0, 0], ["N", "4b", 0.5, 0.5, 0.5]]}}, "values": {"volume_Å3_per_atom": 14.42, "density_g_per_cm3": 5.93, "formation_energy_eV_per_atom": -1.933, "band_gap_eV": 0.14, "least_direct_gap_eV": 0.51, "magnetic_order": "none"}, "measured": ["Measured at an unlisted temperature: a = 4.894 Å (High Temperatures-High Pressures 22, 453, 1990; COD 1538753). The relaxed volume is 1.6% smaller."], "notes_on_the_results": {"notes": ["Relaxed YN: space group Fm-3m, 2 atoms in the primitive cell, 14.42 Å³ per atom, 5.93 g/cm³", "Neighbours: Y has 6 N at 2.43 Å and 12 Y at 3.44 Å [YN₆ octahedron]. N has 6 Y at 2.43 Å.", "Formation energy: −1.933 eV per atom, from hcp Y (space group P6_3/mmc) and N₂ molecules.", "Magnetism: no moments survive from a start with parallel spins.", "Band gap (vdW-DF-cx): 0.14 eV, indirect, from Γ to X. The least direct gap is 0.51 eV, at X."]}, "run_times": {"this_calculation": ["VASP, vdW-DF-cx single point, 3 runs (2 atoms): from 13 s (9×9×9 k-mesh) to 22 s (6×6×6 k-mesh, spin-polarised, light settings) on 16 vCPUs (AMD EPYC), summing to 50 s.", "The learned potential PET-OMat, finite-difference Hessian to precondition DFT's relaxation (2 atoms): 8 s on 4 vCPUs (AMD EPYC).", "VASP, vdW-DF-cx relaxation (2 atoms, 7×7×7 k-mesh, 3 steps): 18 s on 16 vCPUs (AMD EPYC).", "VASP, vdW-DF-cx single point with band energies (2 atoms, 9×9×9 k-mesh, bands at 151 k-points): 23 s on 16 vCPUs (AMD EPYC).", "Together these used 25 vCPU-minutes."]}}